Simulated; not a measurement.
{"fragment": "Mo(PF3)6", "formula": "MoP6F18", "face": "hexagonal MoSi₂(10-11)", "about": "Part of a network of reactions for the thermal atomic layer deposition of MoSi2 on itself. The slab was cut from the crystal at rev-vdW-DF2's lattice (a = 4.612, c = 6.600 Å), and is 6.8 Å thick, with its lowest 45% of atoms held and Si outermost. In rev-vdW-DF2 it had the lowest surface energy, by only 0.7%, of 24 endings of 6 low-index faces that aren't polar, each in its smallest cell, at chemical potentials midway between those of the film's equilibria with its two neighbouring solids. In rev-vdW-DF2's tests of this slab with Cl, CO and an adatom, a finer k-mesh than the energies' moved an energy of adsorption by up to 0.02 eV (1.5%), a wider cell (where the site was the same) by 0.02 eV (1.3%), and more held layers by 0.03 eV (2.0%), where the percentages are of those energies' mean size. The solid MoSi2 of a cycle's reactions is the usual form, against which this one's static energy is +0.028 eV an atom in rev-vdW-DF2. The film is taken to be this form of the crystal, though it may grow in another, or be amorphous.", "method": "Plane-wave PAW DFT. rev-vdW-DF2 made the structures and vibrations, from starts that learned potentials proposed, and r²SCAN+rVV10, optB88-vdW and RPBE are single points on those structures. optB88-vdW is close kin to rev-vdW-DF2, so their agreement shows little, and RPBE has no dispersion, so it binds large fragments too weakly. A star marks what is adsorbed. Each fragment is alone in its cell on a clean face, where a film that grows is crowded and rough. Energies are electronic, with no zero-point energy unless they say so. The slab is Mo30Si70, with its lowest 45 atoms held, in a cell of 1.78 nm² by 27.5 Å, with a dipole correction. Its k-mesh is 2×2 shifted for structures and 2×2 shifted for energies, which are extrapolated from a Gaussian smearing of 0.2 eV. Each energy had a search for lower electronic states. rev-vdW-DF2's also tested for a magnet, and the other methods have spin only where it found one. Free molecules and solids were relaxed in rev-vdW-DF2 too, in cells and meshes of their own, and each method has one cutoff for them and the slab. Atoms count as bonded within 1.22 times the sum of their covalent radii plus 0.1 Å, and hollows of different stacking aren't told apart. Wavenumbers are with the slab held still, so by the reduced mass the stretch of a bond to one of its atoms is too low, by up to about half where that atom is much the lighter.", "search": "The learned potential PET-MAD relaxed 112 starts, which were made by bringing the free molecule down onto the face, so a form that lies behind a barrier isn't among them. It then tried 96 changes to the lowest. Another learned potential relaxed 144 more starts. DFT relaxed 4 of the proposed structures. Its metal stayed off the slab. ", "known_errors": ["Against 9 binding energies of H, O and small molecules on Ru, Rh and Ir, derived from measurements, the mean absolute error was 0.33 eV (29% of the mean size) in rev-vdW-DF2, 0.49 (43%) in r²SCAN+rVV10, 0.33 (29%) in optB88-vdW and 0.29 (25%) in RPBE. In rev-vdW-DF2, all of them were too strong. RPBE's error is mostly that of NH₃ and two alkanes, which it binds too weakly or not at all. In rev-vdW-DF2, 7 differences between them of over 0.2 eV (0.61 on average) were 25% off, and 100% had the right sign. So rev-vdW-DF2 missed our pass mark (0.2 eV and 25%, with differences under 50% off and 85% right in sign). Trends between faces are barely tested. No measured case had a halogen, a precursor or a large ligand, or was on Mo or a compound.", "In all 26 whole reactions that were checked against tabulated enthalpies (of metal halides, carbonyls and RuO₄), all four methods put the way from the gaseous precursor to the film too far uphill, by a mean 1.6 to 1.9 eV a molecule (47% to 57% of the mean size). Their spread doesn't show this error, and how it's shared among the steps is unknown.", "A random 75 early fragments were searched again, about three times as hard and from another seed. In rev-vdW-DF2 that found a state over 0.1 eV lower (3% of a mean formation energy) in 6 of them, by at most 0.8 eV. The larger ones among them had had about 50 to 65 starts on PET-MAD, where later ones have 112."], "adsorption_energy_eV": {"reaction": "Mo(PF3)6(g) → Mo(PF3)6*", "rev-vdW-DF2": -0.5, "r²SCAN+rVV10": -0.62, "optB88-vdW": -0.72, "RPBE": 0.35, "range": "1.07 eV, 195% of their mean size (0.22 eV without RPBE)", "signs": "differ, but only by RPBE's"}, "formation_energy_eV": {"reaction": "Mo(solid) + 18 HF(g) + 6 PH3(g) → Mo(PF3)6* + 18 H2(g)", "rev-vdW-DF2": -11.96, "r²SCAN+rVV10": -13.36, "optB88-vdW": -13.12, "RPBE": -7.59, "range": "5.77 eV, 50% of their mean size (1.40 eV without RPBE)", "signs": "agree"}, "desorption": {"about": "Whole, by detailed balance with an ideal gas, assuming that every collision sticks with no barrier, on 15 sites a nm². It may react sooner. The adsorbate's atoms vibrate harmonically on a rigid slab, with imaginary modes and those under 50 cm⁻¹ raised to that, which understates the entropy of what is loosely bound.", "°C": [200, 300, 400], "rev-vdW-DF2_zero_point_change_on_adsorbing_eV": 0.02, "free_energy_of_adsorption_at_10_Pa_eV": {"r²SCAN+rVV10": [0.79, 1.06, 1.34], "optB88-vdW": [0.69, 0.96, 1.24]}, "log10_rate_constant_per_s": {"r²SCAN+rVV10": [11.9, 12.8, 13.5], "optB88-vdW": [10.8, 11.9, 12.7], "range": [1.1, 0.9, 0.8]}, "unbound_at_this_structure_or_too_weakly_bound_for_a_rate_in": ["rev-vdW-DF2", "RPBE"]}, "in_rev-vdW-DF2": {"bonded": "no bond to the slab", "bonds_to_the_slab_Å": "none, and the nearest contact is 3.41 Å", "own_bonds_Å": {"Mo1–P3": 2.37, "F2–P3": 1.58, "P3–F4": 1.57, "P3–F5": 1.58, "Mo1–P7": 2.37, "F6–P7": 1.58, "P7–F8": 1.58, "P7–F9": 1.58, "Mo1–P11": 2.36, "F10–P11": 1.58, "P11–F12": 1.58, "P11–F13": 1.58, "Mo1–P15": 2.36, "F14–P15": 1.58, "P15–F16": 1.58, "P15–F17": 1.57, "Mo1–P19": 2.38, "F18–P19": 1.58, "P19–F20": 1.58, "P19–F21": 1.58, "Mo1–P23": 2.38, "F22–P23": 1.58, "P23–F24": 1.58, "P23–F25": 1.58}, "bader_charge_e": -0.11, "bader_charges_e": {"Mo1": 0.62, "F2": -0.79, "P3": 2.26, "F4": -0.79, "F5": -0.79, "F6": -0.8, "P7": 2.25, "F8": -0.79, "F9": -0.8, "F10": -0.79, "P11": 2.26, "F12": -0.79, "F13": -0.79, "F14": -0.79, "P15": 2.25, "F16": -0.79, "F17": -0.79, "F18": -0.79, "P19": 2.26, "F20": -0.81, "F21": -0.8, "F22": -0.79, "P23": 2.27, "F24": -0.8, "F25": -0.81}, "work_function_eV": {"clean": 5.08, "with_it": 5.07}, "largest_move_of_a_slab_atom_Å": 0.01, "wavenumbers_cm-1": "8i 3 11 17 19 19 21 28 31 35 41 46 55 58 60 72 82 84 85 87 90 168 169 170 191 193 195 197 198 200 203 204 206 210 214 215 314 316 317 341 342 347 357 357 359 360 361 365 404 405 406 467 468 477 480 481 507 787 791 792 802 803 809 811 817 820 824 824 840 843 848 851 855 861 911", "poses_and_their_eV_above_it_on_the_structures_mesh": [["no bond to the slab", 0.0], ["no bond to the slab", 0.02]], "structure_Å": "Mo1 0.00 0.00 5.04; F2 2.31 -0.79 7.45; P3 1.36 -1.42 6.36; F4 0.73 -2.55 7.25; F5 2.44 -2.31 5.62; F6 0.81 -2.23 2.52; P7 -0.29 -1.83 3.57; F8 -0.46 -3.26 4.23; F9 -1.55 -1.91 2.62; F10 0.08 1.32 8.18; P11 0.27 1.70 6.66; F12 -0.65 2.98 6.65; F13 1.66 2.44 6.80; F14 -3.27 -0.95 5.20; P15 -2.00 -0.67 6.10; F16 -2.69 0.30 7.14; F17 -2.07 -1.99 6.96; F18 -2.53 2.21 4.48; P19 -1.35 1.46 3.74; F20 -2.19 0.90 2.53; F21 -0.73 2.71 3.02; F22 3.33 0.73 4.86; P23 2.00 0.74 4.00; F24 2.11 2.22 3.47; F25 2.58 0.01 2.73"}, "run_times": ["a search for a fragment's poses with the learned potential PET-MAD (125 atoms): 1,275 s on 16 vCPUs (AMD EPYC).", "relaxations with a learned potential, and not DFT (125 atoms): 37 s on one shared H100.", "rev-vdW-DF2 relaxation of a slab, 5 runs (100 to 125 atoms): 159 to 1,236 s each on 16 vCPUs (Intel Xeon).", "rev-vdW-DF2 single point on a slab, with a search for lower electronic states, 3 runs (100 to 125 atoms): 29 to 148 s each on 16 vCPUs (AMD EPYC).", "r²SCAN+rVV10 single point on a slab, with a search for lower electronic states, 2 runs (100 to 125 atoms): 125 to 167 s each on 16 vCPUs (AMD EPYC, Intel Xeon).", "optB88-vdW single point on a slab, with a search for lower electronic states, 2 runs (100 to 125 atoms): 38 to 46 s each on 16 vCPUs (AMD EPYC).", "RPBE single point on a slab, with a search for lower electronic states, 2 runs (100 to 125 atoms): 56 to 112 s each on 16 vCPUs (Intel Xeon).", "rev-vdW-DF2 force constants of an adsorbate by finite differences in the DFT code, 5 runs (125 atoms): 558 to 2,113 s each on 16 vCPUs (AMD EPYC, Intel Xeon)."]}